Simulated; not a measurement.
{"formula": "Fr2AgCmCl6", "space_group": "Fm-3m", "property": "lattice thermal conductivity", "of": {"temperature_K": 600}, "method": {"name": "the phonons' Boltzmann equation with three-phonon, four-phonon and isotope scattering but none by spins, and wave-like tunnelling between branches, on forces from r²SCAN+rVV10", "program": "The DFT code, phono3py 4.13 and FourPhonon 1.3, with our own scripts for the force constants", "known_error": "In our tests near 300 K, some in PBEsol, crystals that were too anharmonic for this method or had imaginary modes came out at 0.3 to 4 times the measured value."}, "notes": ["The crystal is taken as perfectly ordered, and any mixing of its elements on one kind of site, as in a solid solution, would usually lower the conductivity, and greatly if their masses differ widely.", "The forces are those of the ferromagnetic state that was calculated, at 0 K. Heat that the spins carry is left out, and so is their scattering of phonons. That scattering would lower the lattice's part, above all where the spins are disordered. In our test at 300 K, MnF₂, MnO and MnTe, and NiO and Fe₂O₃ with a U, came out at 0.7 to 1.4 times their measured conductivities, but Cr₂O₃ at 3.4 times.", "Fr and Cm are each taken as one isotope, and the defects that radioactive decay leaves in a real crystal, which lower its conductivity, are left out.", "Wavevectors q are in the reciprocal axes of the conventional cell.", "The vibrations are calculated without spin–orbit coupling, which can shift them with such heavy atoms.", "We haven't tested the vibrations of any compound of Np, Pu, Am or Cm against measurement.", "The remaining notes are on the crystal's structure and ground state.", "Nearly all the compounds of Cm and Fr from which the hull is built are copies of like elements' compounds, so a missing competing phase is likelier than usual.", "The gap of a halide in r²SCAN+rVV10 is typically 25 to 35% too narrow, by our tests.", "With spin–orbit coupling a gap in r²SCAN+rVV10 is usually too narrow, so it needn't be nearer the real one than the gap without.", "r²SCAN+rVV10 can choose the wrong magnetic order, or give one to a crystal that really has none."], "caution": "Some of these results are doubtful; see the notes after them.", "values": {"conductivity_W_per_m_K": null}, "structure": {"cell": {"a": 10.779}, "sites": [["Fr", "8c", 0.25, 0.25, 0.25], ["Ag", "4a", 0, 0, 0], ["Cm", "4b", 0.5, 0.5, 0.5], ["Cl", "24e", 0.2509, 0, 0]], "relaxed_in": "r²SCAN+rVV10", "starting_structure": "a guess, made by putting other elements into another crystal's structure, with its cell estimated from like compounds, by learned potentials and a fit to DFT's volumes"}, "ground_state": {"method": "r²SCAN+rVV10", "program": "dft", "energy_above_hull_meV_per_atom": 0, "magnetic_order": "ferromagnetic", "kind_of_order_is_decided_in_this_method": false}, "notes_on_the_results": {"notes": ["The conductivity isn't settled, since in displacements as large as thermal motion's at 600 K the cubic forces are 38.7% of the harmonic ones, and we trust force constants of the lattice at rest only up to 30%. The fitted force constants give no imaginary phonon.", "Its phonons' widths are on average 39.2% of their frequencies, counting none as over 100%, where we trust this perturbation theory only up to 8%. Without four-phonon scattering, whose calculated rates are unsure once they are so high, the mean width would be 19.4%. The solution itself came to 0.25 W/(m K), as a mean over directions. That and the figures below may be far off, and count as no values. In our tests, crystals that were too anharmonic mostly came out at 0.4 to 0.9 times their measured conductivities, but CuI at 4 times. The force constants were fitted to the forces in 52 randomly displaced supercells, with Born charges found by perturbation theory with PBEsol+U, on the crystal as relaxed in that, with a U of 4 eV on Cm.", "The heat capacity is 1.31 MJ/(m³ K). In displacements as large as classical thermal motion's, the cubic forces are 39% of the harmonic ones. The strongest bonds set that figure, which says little of a loosely held atom. Over all the modes, most of which carry little heat, the phonons' widths are on average 39.2% of their frequencies, and would be 19.4% without four-phonon scattering. Four-phonon collisions make 39% of the scattering of those that carry the heat.", "Half of the heat is carried by phonons below 28 cm⁻¹, and nine tenths below 109, in a spectrum that reaches 296 and whose widest gap runs from 125 to 212. Half is carried by free paths of over 0.95 nm, in modes that hold 2.1% of the heat capacity. Half is carried by phonons that are faster than 1.3 km/s, and half by those that live longer than 1.0 ps. These medians follow whichever modes still carry the heat, so more scattering can raise them.", "By frequency, in steps of 25 cm⁻¹ from zero, the shares of the heat are 44, 23, 16, 5, 2, 0, 0, 0, 3 and 3%, with 3% above 250. By branch, counted from the lowest at each wavevector, the first 6 carry 18, 18, 21, 0, 0 and 1%, and the other 24 together 42%.", "These are the 8 modes with the largest shares of the heat on this mesh of 729 wavevectors, each with its number of equivalent wavevectors, its frequency, speed and lifetime, and their joint share: branch 3 at q = (1/9, 1/9, 1/9), ×8, 16 cm⁻¹, 2.6 km/s, 5.2 ps, 9.6%; branch 3 at q = (2/9, 0, 0), ×6, 20 cm⁻¹, 2.5 km/s, 3.5 ps, 4.0%; branch 2 at q = (1/9, 1/9, 1/9), ×8, 9 cm⁻¹, 1.5 km/s, 5.9 ps, 3.4%; branch 1 at q = (1/9, 1/9, 1/9), ×8, 9 cm⁻¹, 1.5 km/s, 5.9 ps, 3.4%; branch 2 at q = (1/3, 1/9, 1/9), ×24, 16 cm⁻¹, 1.3 km/s, 2.9 ps, 3.0%; branch 3 at q = (2/9, 2/9, 0), ×12, 26 cm⁻¹, 2.1 km/s, 2.1 ps, 2.8%; branch 3 at q = (1/3, 1/9, 1/9), ×24, 29 cm⁻¹, 1.8 km/s, 1.4 ps, 2.6%; branch 1 at q = (1/3, 1/9, 1/9), ×24, 15 cm⁻¹, 1.2 km/s, 2.5 ps, 2.2%. The modes nearest Γ also stand for the longer waves that the mesh misses, so their shares, and those of the lowest frequencies, depend on the mesh. The four-phonon rates are sampled at random, so the lifetime and share of a mode that is scattered mostly that way can be far off.", "It would be 36% higher without four-phonon scattering, the same with one isotope of each element, and the same by relaxation times, which treat every collision as resisting the flow. Tunnelling between modes gives 62% of it, or 0.16 W/(m K), which is left out of the shares of the heat above. Our own correction for the longest sound waves, which phono3py's mesh samples poorly, gives 5% of the conductivity. In grains of 100 nm, whose walls scatter every phonon, it is 0.25 W/(m K), or 100% as much. That includes 0.16 W/(m K) of tunnelling, which was calculated again with the walls' scattering added to the modes' widths. Of the heat in those grains, tunnelling aside, half is carried below 29 cm⁻¹ and nine tenths below 117, and the lowest three branches carry 55%. Tunnelling isn't calculated again for the mean values without four-phonon scattering and with one isotope of each element, but is held at 0.16 W/(m K).", "By the fitted force constants, the lowest optical mode at Γ is 34 cm⁻¹, with 100% of its kinetic energy on Cl; and the lowest mode of the waves that double the cell, at L, is 28 cm⁻¹, moving the atoms mostly across the wavevector, with 72% of its kinetic energy on Fr, 15% on Cm and 13% on Cl. Under 40 cm⁻¹ the fit can be off by tens of cm⁻¹, and can hide a weak instability. A mode can be low because its atoms are heavy, so these shares needn't show which atom is held most loosely.", "At 600 K its phonons are strongly damped. Heat then also shifts their frequencies, which is left out, and can change the value by a third or more.", "A separate calculation of its harmonic spectrum, by frozen waves, found no imaginary mode at its own wavevectors.", "The remaining notes are on the crystal's structure and ground state.", "The magnetic order is undecided, since the lowest states are too close to rank with confidence. The spins lie 7.6 Å or more apart and hardly couple, so they would be paramagnetic at all but the lowest temperatures."]}, "run_times": {"this_property": ["Drawing of randomly displaced supercells: 1 s on 4 vCPUs (Intel Xeon).", "r²SCAN+rVV10 single point, 56 runs (spin-polarised): from 54 s (30 atoms, 4 k-points) to 7.1 min (40 atoms, 2 k-points) on 16 vCPUs, summing to 2.6 h.", "PBEsol+U single point, 2 runs (10 atoms, spin-polarised): 16 s (3×3×3 k-mesh) and 21 s (5×5×5 k-mesh) on 4 vCPUs (Intel Xeon).", "PBEsol+U relaxation (10 atoms, 3×3×3 k-mesh, spin-polarised, 5 steps): 35 s on 4 vCPUs (Intel Xeon).", "PBEsol+U single point with band energies, 6 runs (10 atoms, 5×5×5 k-mesh, spin-polarised): from 15 s (bands at 15 k-points) to 40 s (bands at 21 k-points) on 4 vCPUs (Intel Xeon), summing to 2.8 min.", "PBEsol+U DFPT permittivity and Born charges with their ground state (10 atoms, 3×3×3 k-mesh, 4×4×4 k-mesh for the field's response in a reduced basis, spin-polarised): 4.4 min on 4 vCPUs (Intel Xeon).", "phono3py and FourPhonon, phonon Boltzmann transport with three-phonon scattering and randomly sampled four-phonon processes, after a fit of force constants to given forces (10 atoms, 729 three-phonon q-points): 54 s on 16 vCPUs (AMD EPYC).", "Together these used 42 vCPU-hours."]}}